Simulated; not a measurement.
{"formula": "HfZrPtCu", "space_group": "Amm2", "property": "optical response and colour of a metal", "method": {"name": "r²SCAN", "program": "dft", "known_error": "In our tests on 21 metals, its reflectance near 633 nm missed the measured one by 4 percentage points in the median, but by 19 to 28 in copper, TiN and AuAl₂, and in an earlier test by 38 in VN."}, "notes": ["The spectrum is that of independent particles, without local fields or spin–orbit coupling. The free electrons' damping isn't calculated, but taken as 0.1 eV. The transitions between bands are smeared by 0.1 eV, and their lifetimes, which would smooth peaks and dips, are left out.", "A reflectance is a flat surface's at normal incidence, and the colour is that of its mirror reflection in daylight. They and ε are means over polarisations. The film is free-standing and has that mean ε, and the sunlight is AM1.5G. The sphere is far smaller than the wavelength, and a value for a range is a mean over photon energy.", "r²SCAN puts the filled d bands of Cu too high, so any transitions from them begin too low, in a true metal by some tenths of an eV. These are the figures of the magnetic order that is given, and can change much with that order. The plasma energy and colour can be far off if the moments are false.", "The lowest plasmon is taken as the first energy at which ε₁ rises through zero with an ε₂ under 2, or under 5 if that zero is sharp. The strongest peak of energy loss can lie far higher. Over 8 eV ε₁ often grazes zero, so the plasmon can be many eV wide, and another zero could have counted. Its energy hasn't been tested against measurement."], "caution": "The crystal's structure or ground state is in some doubt; see the notes after the results.", "values": {"unscreened_plasma_energy_of_free_electrons_eV": 3.29, "least_unscreened_plasma_energy_over_polarisations_eV": 2.65, "polarisation_of_plasmon_and_onset": "along b", "lowest_plasmon_eV": 14.51, "interband_onset_eV": null, "reflectance_percent": {"450 nm": 43, "550 nm": 53, "633 nm": 57, "650 nm": 58}, "permittivity_at_633_nm": {"ε1": -4.4, "ε2": 19}, "interband_ε2": {"0.5 eV": 81, "0.75 eV": 44, "1 eV": 39, "1.25 eV": 34, "1.5 eV": 30, "2 eV": 18, "3 eV": 11, "5 eV": 9.3}, "plasmonic_quality_−ε1/ε2_at_633_nm": 0.23, "colour_CIELAB": {"L*": 78, "a*": 0, "b*": 10, "C*": 10}, "sunlight_absorbed_by_an_opaque_piece_percent": 42, "daylight_through_a_10_nm_film_percent": 28, "width_of_hyperbolic_range_eV": 0.0, "absorption_of_a_small_sphere_in_water_um2_per_um3": {"400 to 700 nm": 18, "700 to 1350 nm": 4.7}, "mean_interband_ε2_from_800_to_2500_nm": 42}, "structure": {"cell": {"a": 4.206, "b": 3.381, "c": 10.22}, "sites": [["Hf", "2a", 0, 0, 0], ["Zr", "2b", 0.5, 0, 0.2852], ["Pt", "2b", 0.5, 0, 0.5593], ["Cu", "2a", 0, 0, 0.7264]], "relaxed_in": "r²SCAN", "starting_structure": "a calculated one from the Alexandria database"}, "ground_state": {"method": "r²SCAN", "program": "dft", "energy_above_hull_meV_per_atom": 23, "magnetic_order": "ferromagnetic", "kind_of_order_is_decided_in_this_method": false}, "notes_on_the_results": {"notes": ["The free electrons' plasma energy is 3.29 eV (2.7 along a, 4.1 along b and 2.9 along c). The plasmon is given for light polarised along b, where the crystal conducts best. That polarisation's ε₁ first rises through zero at 3.75 eV, but with an ε₂ of 7.4 that is too damped to count as a plasmon. The lowest zero that is sharp, or has little loss, is the plasmon at 14.51 eV.", "For light polarised along b, the ε₂ of the transitions between bands is already over 1 at 0.3 eV, the lowest energy that is looked at, so no onset is given. A clear window, in which it stays under 1 just above the plasmon, is looked for only where the plasmon lies under 5 eV.", "At 633 nm, by axis, ε is −0.44 + 16i along a, −9.4 + 21i along b and −3.3 + 20i along c. Depending on the polarisation, it reflects 51% along a, 64% along b and 57% along c, a contrast of 13 points.", "The absorption of a small sphere of it in water has no strong, clear peak between 0.5 and 5 eV, but rises to 52 μm² per μm³ by 5 eV. The sphere's plasmon needs ε₁ near −3.5 and a small ε₂.", "From 3.92 eV to 6.16 eV, ε₁ is negative for one polarisation and positive for another, and that is the widest of several such stretches. But to count as hyperbolic it has to be larger in size than ε₂ in both, and no such range is 0.05 eV wide. Within that stretch it comes nearest at 4.28 eV, where ε is −2.4 + 12i along a, 1.8 + 10i along b and 2.6 + 12i along c.", "The remaining notes are on the crystal's structure and ground state.", "The magnetic order is undecided, since the lowest states are too close to rank with confidence. DFT often gives a metal weak moments that the real one lacks, so this one's may not be real."]}, "run_times": {"this_property": ["r²SCAN single point with independent-particle optics (4 atoms, 3,000 k-points, 1,500-point k-mesh for the optics, 76 bands, k·p interpolation between the k-points, spin-polarised): 1.9 min on 16 vCPUs (Intel Xeon)."]}}